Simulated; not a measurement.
{"formula": "Pd2Au2In3", "space_group": "Cmmm", "property": "Mössbauer parameters", "of": {"nucleus": "197Au"}, "method": {"name": "r²SCAN", "program": "dft", "known_error": "Those of linear gold(I) were 11 to 38% too small, and those of square-planar gold(III) up to 1.9 mm/s off, most of all where the measured one is near zero."}, "notes": ["Spin–orbit coupling is left out, which can move the gradients at and beside Au and In. In our tests it moved some heavy elements' by next to nothing, and Bi's in Bi₂Se₃ by over half.", "Where the asymmetry is near 1, the signs and Vzz's axis say little."], "structure": {"cell": {"a": 3.453, "b": 23.299, "c": 3.233}, "sites": [["Pd", "4i", 0, 0.0672, 0], ["Au", "4i", 0, 0.2039, 0], ["In", "2c", 0.5, 0, 0.5], ["In", "4j", 0, 0.3635, 0.5]], "relaxed_in": "r²SCAN", "starting_structure": "a calculated one from the Alexandria database"}, "values": {"sites": {"Au": {"isomer_shift_mm_per_s": null, "quadrupole_splitting_mm_per_s": 1.24, "Vzz_1e21_V_per_m2": 10.5, "asymmetry": 0.86, "Vzz_axis": "along c"}}}, "ground_state": {"method": "r²SCAN", "program": "dft", "energy_above_hull_meV_per_atom": 75, "magnetic_order": "none"}, "notes_on_the_results": {"notes": ["The parameters are for atoms at rest. Velocities are for the γ ray of 77.3 keV. The splitting has the sign of eQVzz, for the ground level's tabulated quadrupole moment Q of +547 mb (Stone, IAEA, INDC(NDS)-0833, 2021).", "At Au the isomer shift comes out as +2.41 mm/s.", "By Löwdin's projections in the DFT code, Au's d orbitals hold 9.69 electrons, and dxy + dx²−y² − (dxz + dyz)/2 − dz² is −0.02, with z along the axis of Vzz. These counts move charge from anions to cations, so they compare only between sites with like neighbours, and to about 0.03 electron. A positive imbalance makes Vzz more positive, but uneven p orbitals, which aren't counted, often outweigh it.", "The isomer shift is against a source in Pt, from the density at the nucleus by a straight line that is fitted to the measured shifts of 12 sites. It misses those by nearly a fifth of their range, so the shift isn't given as a value."]}, "run_times": {"this_property": ["r²SCAN single point with electric field gradients (7 atoms, 3,250 k-points): 97 s on 4 vCPUs (Intel Xeon).", "r²SCAN single point with electric field gradients on a coarser k-mesh as a check (7 atoms, 1,440 k-points): 69 s on 4 vCPUs (Intel Xeon).", "r²SCAN single point (7 atoms, 720 k-points): 59 s on 4 vCPUs (Intel Xeon).", "Together these used 15 vCPU-minutes."]}}